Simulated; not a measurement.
{"material": "amorphous SiO₂/largely crystalline HfO₂ with an oxide layer of Sc, at 10.9×10¹⁴ cations/cm²", "family": "thinner and thicker dipole layers between amorphous silica and largely crystalline hafnia", "design": {"dopant": "Sc", "codopant": null, "share": 50, "cations": 12}, "added_cations_1e14_per_cm2": {"Sc": 10.88}, "method": "Learned potentials made this structure. NEP89 quenched the two films, and PET-MAD relaxed them, and then, with every mass set to 25 u, melted the middle of the stack at 5000 K, held it at 3200 K for 4.5 ps, cooled it to 1400 K in 9 ps and then to 100 K, and relaxed it. r²SCAN at 500 eV (PAW, Γ point, dipole correction) then relaxed it for up to 12 steps, towards 0.12 eV/Å. Atoms tagged 0 stayed where the potentials put them, and those tagged 2 moved as one body. The undoped stacks' and crystalline oxides' values were calculated beforehand in the DFT code, with the same PAW files. A threshold shift is the vacuum step of a blank, which is the same stack with a layer of HfO₂, less this stack's. The blank's layer has as many cations as this one. What HSE06 adds to the blank is taken from a blank with eight. No cell was tested for whether bonds still join the silica to the hafnia.", "check_against_measurements": "At this dose the method failed its check. With La, Al and Y, mean shifts from the blank were 0.37 V off, where predicting no shift gives 0.29, though the three came out in the measured order. From the stack with no layer, which wasn't the check's zero, they were 0.20 V off. The measured values were interpolated or scaled from other doses, and the other elements and quantities are unchecked at this one. Measured with Sc alone, in other stacks: −0.05 V for a whole film of its oxide, with fixed charge taken out (Adachi et al., ECS Transactions 11(4), 157, 2007).", "limits": "There is no silicon channel, gate metal or fixed charge, and the layer was put at the interface by hand. The potentials have no explicit long-range electrostatics. PET-MAD's energies favour large dipoles more than r²SCAN's do, so it probably exaggerates differences between layers. The slab's free faces can set its gap. The melt's height is fixed by an assumed volume for each oxide, which the added thickness mostly repeats.", "note": "This is one small glass. Its step scatters from glass to glass by 0.6 to 1.2 V, depending on the layer, so only the mean of many is a prediction. A state's shares are as the DFT code divides it among the atoms, and another division would give other shares.", "zero_of_the_shifts": "The blank only adds HfO₂ to HfO₂, which should shift nothing, yet its vacuum step lies 0.41 ± 0.05 V from that of the stack with no layer, for an unknown cause. So the zero of these shifts is unsure by about that much, and those from the blank were mostly more negative than the measured ones. This layer's mean shift is negative from the blank and positive from the stack with no layer, so the calculation doesn't show which way it moves a threshold.", "threshold_shift_of_all_cells_V": {"mean": -0.152, "standard_error": 0.078, "cells": 127, "mean_from_the_stack_with_no_layer": 0.263}, "r2SCAN": {"vacuum_step_hafnia_less_silica_eV": -1.181, "slab_gap_eV": 4.324, "highest_filled_state_shares": {"O": 0.95, "Si": 0.0, "Hf": 0.01, "Sc": 0.03}, "lowest_empty_state_shares": {"O": 0.37, "Si": 0.0, "Hf": 0.43, "Sc": 0.19}, "threshold_shift_V": -1.61, "largest_force_left_eV_per_angstrom": 0.169, "dopants": {"Sc": {"effective_coordination_number": 4.91, "oxygen_bond_angstrom": 2.08, "share_of_its_oxygens_on_Si": 0.34, "share_of_its_oxygens_on_Hf": 0.58}}, "Si_O_Si_bridges": 42, "oxygens_on_one_Si": 13, "O_O_bonds": 0}, "structure_from_the_learned_potentials": {"cell_angstrom": [10.5, 10.5, 29.0], "elements": "O O O O O O Si O O O O Si O Si O O O O O O Si Si O O O Si O O Si Si O O Si O O O Si Si O O O Si O Si O Si O O O O O Si Si Si O O Si Si O Si O Si O Si O O O Si O O O Si O Hf Hf O O Hf O Hf Hf O O Hf O O Hf O O O O O Hf Hf Hf O O O O O O Hf O Hf O O O Hf O Hf O Hf Hf Hf O O Hf O O O O O O Hf O O O O O O O O Hf O O O Hf Hf O O Hf Hf O O O Sc O O Sc Sc O Sc O O O O Sc Sc O O Sc Sc O O O Sc O O Sc Sc O O Sc O", "tags": "011100101001001010101011100101000010110010110100011001110010010011011101122211221122222221111111222122221222111221111121211112221121122121222111111111111111111111111111111111", "positions_angstrom": [[5.513, 0.102, 5.344], [9.799, 0.604, 9.671], [5.176, 6.221, 12.651], [5.947, 7.327, 10.375], [1.048, 9.253, 6.108], [4.401, 6.578, 8.232], [4.329, 3.517, 9.452], [0.268, 1.223, 5.303], [0.324, 1.873, 18.105], [9.171, 1.807, 7.289], [7.974, 6.078, 5.175], [3.554, 5.781, 16.523], [6.774, 4.021, 6.153], [9.333, 6.546, 7.916], [6.447, 4.097, 12.485], [2.059, 8.61, 8.421], [9.605, 8.888, 11.071], [5.366, 3.629, 8.235], [9.266, 6.729, 9.526], [2.837, 3.448, 8.794], [4.96, 7.807, 9.186], [8.251, 4.642, 5.953], [4.546, 4.661, 10.609], [7.868, 6.97, 11.908], [7.193, 1.989, 11.28], [6.03, 10.327, 8.358], [4.247, 4.987, 6.19], [6.266, 0.098, 9.914], [10.263, 1.562, 8.441], [2.283, 8.718, 10.005], [8.074, 7.434, 7.362], [4.642, 2.486, 5.936], [9.298, 1.867, 5.669], [9.106, 3.44, 5.231], [10.284, 0.709, 12.334], [2.879, 0.58, 5.843], [7.472, 2.855, 12.638], [1.326, 6.046, 11.477], [4.71, 0.629, 7.817], [7.489, 8.835, 5.248], [1.866, 2.275, 13.812], [4.408, 0.924, 6.227], [1.823, 7.418, 10.821], [5.805, 1.225, 10.973], [7.22, 0.104, 7.304], [4.963, 4.644, 12.2], [5.75, 8.758, 8.121], [9.016, 5.047, 7.343], [2.831, 7.26, 6.287], [1.891, 2.533, 11.045], [1.508, 9.978, 10.675], [1.318, 0.357, 6.223], [1.547, 7.996, 7.014], [1.532, 3.47, 9.803], [2.054, 5.605, 12.797], [1.262, 4.991, 10.265], [7.268, 7.373, 5.928], [4.265, 6.544, 6.61], [6.013, 8.471, 13.04], [5.257, 3.793, 6.622], [1.049, 0.831, 7.76], [6.255, 7.305, 11.965], [5.643, 7.14, 5.968], [7.098, 10.354, 5.693], [4.628, 2.158, 10.324], [3.904, 8.726, 10.043], [0.276, 7.023, 7.296], [10.403, 10.352, 10.999], [7.203, 1.816, 13.852], [0.221, 3.001, 9.005], [8.124, 0.929, 5.031], [9.208, 7.329, 11.027], [2.465, 1.809, 19.723], [0.669, 1.729, 23.538], [0.67, 6.984, 23.537], [5.922, 2.882, 23.96], [9.675, 1.477, 15.513], [2.402, 8.556, 18.618], [9.423, 8.133, 23.961], [9.42, 9.569, 22.433], [0.718, 0.827, 19.915], [7.749, 1.917, 18.118], [2.414, 8.131, 23.963], [7.669, 6.985, 23.542], [7.669, 0.48, 21.952], [4.169, 0.479, 21.95], [2.42, 4.318, 22.44], [5.92, 8.133, 23.969], [9.42, 5.691, 23.91], [5.939, 4.555, 20.296], [7.742, 9.722, 18.287], [2.527, 9.826, 20.281], [7.673, 0.582, 19.842], [9.474, 8.558, 18.569], [7.594, 1.564, 15.879], [9.355, 9.801, 20.295], [7.673, 3.206, 22.145], [4.169, 5.731, 21.955], [0.672, 5.722, 21.957], [6.122, 8.087, 16.148], [0.671, 3.196, 22.148], [4.169, 6.982, 23.541], [5.916, 0.442, 23.907], [2.418, 9.566, 22.432], [2.425, 4.62, 20.298], [0.669, 8.446, 22.138], [2.422, 5.689, 23.911], [5.921, 4.322, 22.436], [2.68, 4.413, 16.335], [4.254, 0.612, 19.793], [7.666, 4.573, 18.346], [5.919, 9.57, 22.437], [9.423, 4.32, 22.439], [7.653, 5.948, 19.847], [5.928, 6.98, 19.439], [9.386, 4.563, 20.32], [5.953, 3.156, 18.617], [2.428, 7.116, 20.047], [2.417, 2.878, 23.968], [5.736, 0.803, 15.845], [4.17, 3.204, 22.151], [0.188, 4.267, 14.508], [7.786, 6.182, 14.831], [4.082, 5.76, 19.779], [5.945, 9.822, 20.235], [9.418, 0.439, 23.905], [4.17, 8.453, 22.152], [0.669, 0.472, 21.953], [3.552, 6.749, 17.87], [5.99, 1.855, 20.121], [7.668, 5.732, 21.957], [9.397, 1.876, 20.178], [8.27, 8.153, 15.586], [9.42, 2.881, 23.965], [5.918, 5.691, 23.91], [4.32, 4.351, 18.316], [7.67, 1.736, 23.534], [0.744, 5.839, 19.773], [7.669, 8.453, 22.151], [2.418, 0.437, 23.904], [4.168, 1.732, 23.536], [9.421, 3.269, 18.728], [7.763, 9.917, 14.878], [2.093, 9.278, 16.548], [8.076, 7.221, 17.578], [2.151, 4.264, 14.304], [0.746, 7.279, 18.046], [6.993, 3.446, 16.155], [9.414, 5.542, 13.762], [5.956, 10.369, 14.004], [10.239, 6.376, 11.903], [3.879, 0.173, 16.405], [9.858, 9.066, 16.546], [2.828, 6.776, 15.381], [8.925, 3.515, 12.821], [4.487, 1.776, 18.079], [3.144, 1.949, 12.371], [0.996, 7.692, 15.976], [10.031, 7.291, 14.69], [4.213, 9.591, 18.225], [0.612, 0.436, 16.658], [10.335, 2.212, 13.719], [5.011, 0.752, 12.309], [2.35, 1.463, 16.537], [9.401, 7.04, 19.925], [4.774, 7.632, 14.696], [4.21, 9.529, 14.705], [5.032, 5.69, 15.855], [6.944, 5.401, 16.395], [6.11, 8.539, 18.171], [0.693, 9.843, 18.564], [0.569, 4.415, 18.365], [2.489, 2.95, 17.932], [3.94, 3.72, 13.041]]}, "structure_after_r2SCAN": {"cell_angstrom": [10.5, 10.5, 29.0], "elements": "O O O O O O Si O O O O Si O Si O O O O O O Si Si O O O Si O O Si Si O O Si O O O Si Si O O O Si O Si O Si O O O O O Si Si Si O O Si Si O Si O Si O Si O O O Si O O O Si O Hf Hf O O Hf O Hf Hf O O Hf O O Hf O O O O O Hf Hf Hf O O O O O O Hf O Hf O O O Hf O Hf O Hf Hf Hf O O Hf O O O O O O Hf O O O O O O O O Hf O O O Hf Hf O O Hf Hf O O O Sc O O Sc Sc O Sc O O O O Sc Sc O O Sc Sc O O O Sc O O Sc Sc O O Sc O", "tags": "011100101001001010101011100101000010110010110100011001110010010011011101122211221122222221111111222122221222111221111121211112221121122121222111111111111111111111111111111111", "positions_angstrom": [[5.513, 0.102, 5.344], [9.808, 0.58, 9.656], [5.238, 6.16, 12.571], [6.008, 7.274, 10.302], [1.048, 9.253, 6.108], [4.401, 6.578, 8.232], [4.329, 3.489, 9.443], [0.268, 1.223, 5.303], [0.503, 1.588, 17.879], [9.171, 1.807, 7.289], [7.974, 6.078, 5.175], [3.921, 5.422, 16.473], [6.774, 4.021, 6.153], [9.333, 6.546, 7.916], [6.527, 4.047, 12.48], [2.059, 8.61, 8.421], [9.629, 8.85, 11.054], [5.366, 3.629, 8.235], [9.296, 6.704, 9.509], [2.837, 3.448, 8.794], [4.982, 7.794, 9.172], [8.251, 4.642, 5.953], [4.596, 4.616, 10.594], [7.939, 6.841, 11.841], [7.231, 1.994, 11.196], [6.03, 10.327, 8.358], [4.247, 4.987, 6.19], [6.291, 0.073, 9.907], [10.263, 1.562, 8.441], [2.325, 8.715, 9.997], [8.074, 7.434, 7.362], [4.642, 2.486, 5.936], [9.298, 1.867, 5.669], [9.106, 3.44, 5.231], [10.315, 0.653, 12.311], [2.879, 0.58, 5.843], [7.574, 2.815, 12.564], [1.398, 6.023, 11.426], [4.71, 0.629, 7.817], [7.489, 8.835, 5.248], [1.967, 2.22, 13.776], [4.408, 0.924, 6.227], [1.905, 7.416, 10.825], [5.841, 1.22, 10.943], [7.22, 0.104, 7.304], [5.036, 4.567, 12.175], [5.75, 8.758, 8.121], [9.016, 5.047, 7.343], [2.831, 7.26, 6.287], [1.879, 2.56, 11.052], [1.534, 9.964, 10.658], [1.318, 0.357, 6.223], [1.547, 7.996, 7.014], [1.533, 3.471, 9.793], [2.117, 5.534, 12.725], [1.3, 5.015, 10.181], [7.268, 7.373, 5.928], [4.265, 6.544, 6.61], [6.161, 8.36, 12.947], [5.257, 3.793, 6.622], [1.049, 0.831, 7.76], [6.343, 7.2, 11.875], [5.643, 7.14, 5.968], [7.098, 10.354, 5.693], [4.63, 2.118, 10.3], [3.946, 8.723, 10.039], [0.276, 7.023, 7.296], [10.427, 10.316, 10.97], [7.366, 1.751, 13.767], [0.213, 2.998, 9.009], [8.124, 0.929, 5.031], [9.273, 7.284, 11.006], [2.587, 1.532, 19.538], [0.91, 1.439, 23.259], [0.91, 6.694, 23.257], [6.163, 2.592, 23.68], [9.797, 1.306, 15.387], [2.613, 8.31, 18.372], [9.664, 7.844, 23.682], [9.661, 9.279, 22.153], [0.864, 0.524, 19.672], [7.982, 1.673, 17.866], [2.655, 7.842, 23.683], [7.91, 6.695, 23.262], [7.91, 0.19, 21.672], [4.409, 0.19, 21.67], [2.66, 4.028, 22.16], [6.16, 7.843, 23.69], [9.66, 5.401, 23.631], [6.139, 4.275, 19.99], [7.935, 9.496, 18.029], [2.743, 9.556, 20.031], [7.853, 0.34, 19.581], [9.667, 8.288, 18.353], [7.726, 1.277, 15.728], [9.576, 9.53, 20.034], [7.914, 2.916, 21.866], [4.41, 5.441, 21.675], [0.913, 5.433, 21.678], [6.233, 7.895, 15.972], [0.912, 2.907, 21.868], [4.41, 6.692, 23.262], [6.157, 0.152, 23.627], [2.659, 9.277, 22.152], [2.766, 4.342, 19.893], [0.91, 8.157, 21.859], [2.663, 5.4, 23.632], [6.162, 4.032, 22.156], [2.975, 4.081, 16.309], [4.419, 0.453, 19.543], [7.975, 4.351, 18.078], [6.16, 9.28, 22.158], [9.664, 4.03, 22.159], [7.892, 5.698, 19.579], [6.18, 6.797, 19.334], [9.637, 4.291, 20.065], [6.16, 2.936, 18.224], [2.649, 6.861, 19.815], [2.658, 2.589, 23.688], [5.832, 0.56, 15.718], [4.41, 2.915, 21.871], [0.315, 4.185, 14.502], [7.925, 5.942, 14.751], [4.374, 5.598, 19.52], [6.146, 9.561, 19.965], [9.659, 0.149, 23.626], [4.411, 8.163, 21.873], [0.91, 0.183, 21.674], [3.832, 6.654, 17.641], [6.204, 1.576, 19.767], [7.909, 5.442, 21.678], [9.577, 1.611, 19.948], [8.372, 7.949, 15.443], [9.66, 2.591, 23.685], [6.158, 5.401, 23.63], [4.995, 4.611, 17.736], [7.91, 1.446, 23.255], [0.994, 5.566, 19.494], [7.909, 8.164, 21.871], [2.659, 0.147, 23.624], [4.409, 1.442, 23.256], [9.613, 3.008, 18.491], [7.879, 9.769, 14.778], [2.262, 8.961, 16.305], [8.199, 7.004, 17.424], [2.298, 4.254, 14.297], [0.945, 6.99, 17.827], [6.862, 3.138, 16.157], [9.534, 5.397, 13.654], [6.035, 10.19, 13.873], [10.318, 6.339, 11.845], [3.964, -0.101, 16.155], [10.001, 8.817, 16.357], [2.915, 6.332, 15.29], [9.037, 3.465, 12.708], [4.5, 1.813, 17.92], [3.181, 1.899, 12.321], [1.169, 7.376, 15.758], [10.126, 7.145, 14.507], [4.386, 9.468, 17.993], [0.725, 0.131, 16.42], [10.459, 2.171, 13.658], [5.085, 0.725, 12.284], [2.436, 1.145, 16.305], [9.644, 6.76, 19.693], [4.848, 7.405, 14.538], [4.282, 9.328, 14.479], [5.183, 5.516, 15.415], [6.977, 5.139, 16.247], [6.263, 8.34, 18.02], [0.89, 9.56, 18.313], [0.778, 4.118, 18.106], [2.439, 2.613, 17.716], [4.012, 3.651, 13.002]]}, "run_times": ["melt and quench of 2 cells with the learned potential PET-MAD, 64 runs (174 atoms): 2,165 to 7,647 s each on 4 vCPUs (AMD EPYC, Intel Xeon).", "r²SCAN relaxation, 128 runs (174 atoms): 92 to 1,336 s each on 16 vCPUs (AMD EPYC, Intel Xeon).", "HSE06 single point, 4 runs (174 atoms): 486 to 856 s each on 16 vCPUs (AMD EPYC, Intel Xeon)."]}